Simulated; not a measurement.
{"formula": "La4RhPt", "space_group": "P2_1/m", "property": "optical response and colour of a metal", "method": {"name": "r²SCAN", "program": "dft", "known_error": "In our tests on 21 metals, its reflectance near 633 nm missed the measured one by 4 percentage points in the median, but by 19 to 28 in copper, TiN and AuAl₂, and in an earlier test by 38 in VN."}, "notes": ["The spectrum is that of independent particles, without local fields or spin–orbit coupling. The free electrons' damping isn't calculated, but taken as 0.1 eV. The transitions between bands are smeared by 0.1 eV, and their lifetimes, which would smooth peaks and dips, are left out.", "A reflectance is a flat surface's at normal incidence, and the colour is that of its mirror reflection in daylight. They and ε are means over polarisations. The film is free-standing and has that mean ε, and the sunlight is AM1.5G. The sphere is far smaller than the wavelength, and a value for a range is a mean over photon energy. The dip is the lowest clear local minimum from 390 to 750 nm, and its place is only rough.", "r²SCAN misplaces the f levels of La, so the transitions from or to them are unreliable.", "The lowest plasmon is taken as the first energy at which ε₁ rises through zero with an ε₂ under 2, or under 5 if that zero is sharp. The strongest peak of energy loss can lie far higher. Over 8 eV ε₁ often grazes zero, so the plasmon can be many eV wide, and another zero could have counted. Its energy hasn't been tested against measurement."], "values": {"unscreened_plasma_energy_of_free_electrons_eV": 3.29, "least_unscreened_plasma_energy_over_polarisations_eV": 2.94, "polarisation_of_plasmon_and_onset": "in the direction in which the crystal conducts best", "lowest_plasmon_eV": 10.97, "interband_onset_eV": null, "reflectance_percent": {"450 nm": 47, "550 nm": 55, "633 nm": 59, "650 nm": 60}, "permittivity_at_633_nm": {"ε1": -6.6, "ε2": 15}, "dip_in_reflectance": {"wavelength_nm": 390, "reflectance_percent": 43}, "interband_ε2": {"0.5 eV": 85, "0.75 eV": 57, "1 eV": 38, "1.25 eV": 31, "1.5 eV": 23, "2 eV": 14, "3 eV": 10, "5 eV": 8.1}, "plasmonic_quality_−ε1/ε2_at_633_nm": 0.45, "colour_CIELAB": {"L*": 79, "a*": 1, "b*": 8, "C*": 8}, "sunlight_absorbed_by_an_opaque_piece_percent": 39, "daylight_through_a_10_nm_film_percent": 32, "width_of_hyperbolic_range_eV": 0.0, "absorption_of_a_small_sphere_in_water_um2_per_um3": {"400 to 700 nm": 22, "700 to 1350 nm": 5.2}, "mean_interband_ε2_from_800_to_2500_nm": 44}, "structure": {"cell": {"a": 6.614, "b": 7.094, "c": 7.98, "beta": 107.55}, "sites": [["La", "2e", 0.0558, 0.25, 0.395], ["La", "2e", 0.0607, 0.25, 0.8846], ["La", "4f", 0.4946, 0.0015, 0.2524], ["Rh", "2e", 0.7565, 0.25, 0.5657], ["Pt", "2e", 0.7283, 0.25, 0.0568]], "relaxed_in": "r²SCAN", "starting_structure": "a calculated one from the Alexandria database"}, "ground_state": {"method": "r²SCAN", "program": "dft", "energy_above_hull_meV_per_atom": 38, "magnetic_order": "none"}, "notes_on_the_results": {"notes": ["The free electrons' plasma energy is 3.29 eV (3.7 at 3° from c, 3.2 nearly perpendicular to the bc plane and 2.9 along b). The plasmon is given for light polarised in the direction in which the crystal conducts best. That polarisation's ε₁ first rises through zero at 3.13 eV, but with an ε₂ of 11 that is too damped to count as a plasmon. The lowest zero that is sharp, or has little loss, is the plasmon at 10.97 eV.", "For light polarised in the direction in which the crystal conducts best, the ε₂ of the transitions between bands is already over 1 at 0.3 eV, the lowest energy that is looked at, so no onset is given. A clear window, in which it stays under 1 just above the plasmon, is looked for only where the plasmon lies under 5 eV.", "At 633 nm, depending on the polarisation, the reflectance runs from 55 to 64%, a contrast of 9 points.", "The absorption of a small sphere of it in water has no strong, clear peak between 0.5 and 5 eV, but rises to 63 μm² per μm³ by 5 eV. The sphere's plasmon needs ε₁ near −3.5 and a small ε₂.", "From 3.13 eV to 3.57 eV, ε₁ is negative for one polarisation and positive for another. But to count as hyperbolic it has to be larger in size than ε₂ in both, and no such range is 0.05 eV wide. Within that stretch it comes nearest at 3.44 eV, where ε is −2.1 + 10i nearly perpendicular to the bc plane and 0.54 + 8.9i along b."]}, "run_times": {"this_property": ["r²SCAN single point with independent-particle optics (12 atoms, 160 k-points, 295 bands, k·p interpolation between the k-points): 2.3 min on 16 vCPUs (AMD EPYC)."]}}